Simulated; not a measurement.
{"formula": "DyIBr2", "space_group": "C2/m", "property": "electric field gradients and quadrupole couplings", "method": {"name": "r²SCAN+rVV10", "program": "our DFT code", "known_error": "In our tests on 74 crystals, 83 quadrupole couplings of various elements lay typically 10% from the measured ones, and within 25% four times in five, though small ones can be far off."}, "notes": ["The gradients are for atoms at rest. Vzz is the tensor's principal value of largest size. A coupling is the size of eQVzz/h, for the isotope's tabulated quadrupole moment Q (Stone, IAEA, INDC(NDS)-0833, 2021).", "Spin–orbit coupling is left out, which can move the gradients at and beside I. In our tests it moved some heavy elements' by next to nothing, and Bi's in Bi₂Se₃ by over half.", "Any hyperfine field from the 4f moments of Dy is left out.", "The remaining notes are on the crystal's structure and ground state.", "Dy is calculated as trivalent, with its 4f electrons held in the core, so their moment and levels are left out. Its PAW file is pslibrary's, regenerated with an added f projector that was set by agreement with VASP.", "The gap in r²SCAN+rVV10 is usually too narrow, but the 4f levels that are left out, above all Pr's and Tb's, can really lie inside a wide gap, and make the real one narrower still.", "With spin–orbit coupling a gap in r²SCAN+rVV10 is usually too narrow, so it needn't be nearer the real one than the gap without.", "The ground state's values with spin–orbit coupling are our DFT code's without it, plus the changes that VASP finds in r²SCAN, since our DFT code can't add it with our PAW files that hold 4f electrons in the core."], "caution": "The crystal's structure or ground state is in some doubt; see the notes after the results.", "structure": {"cell": {"a": 7.051, "b": 12.823, "c": 6.865, "beta": 106.65}, "sites": [["Dy", "4g", 0, 0.1687, 0], ["I", "4i", 0.2358, 0, 0.2688], ["Br", "8j", 0.2566, 0.1807, 0.7582]], "relaxed_in": "r²SCAN+rVV10", "starting_structure": "a calculated one, made by putting other elements into a structure from the Materials Project or the Crystallography Open Database and relaxing it with the learned potential PET-OMat"}, "values": {"sites": {"Dy": {"Vzz_1e21_V_per_m2": null}, "I": {"Vzz_1e21_V_per_m2": -15.0, "asymmetry": 0.08, "isotope": "127I", "quadrupole_coupling_size_MHz": 249, "highest_NQR_line_MHz": 74.6}, "Br": {"Vzz_1e21_V_per_m2": -9.19, "asymmetry": 0.24, "Vzz_axis": "at 89° to its shortest bond (to Dy)", "isotope": "79Br", "quadrupole_coupling_size_MHz": 68.6, "highest_NQR_line_MHz": 34.6}}}, "ground_state": {"method": "r²SCAN+rVV10", "program": "our DFT code", "energy_above_hull_meV_per_atom": 4, "magnetic_order_without_4f_moments": "none"}, "notes_on_the_results": {"notes": ["In 10²¹ V/m², Vzz comes out as −2.15 (asymmetry 0.33) at Dy. That isn't given as a value, since the 4f electrons are frozen as a round shell, which leaves out their own gradient.", "By Löwdin's projections, Br's p orbital along the axis of Vzz holds 1.85 electrons, and the two across it 1.76 each on average. These counts move charge from anions to cations, so they compare only between sites with like neighbours, and to about 0.03 electron. In our tests an imbalance of under 0.2 electron followed the gradient poorly.", "The remaining notes are on the crystal's structure and ground state.", "The ground state's band edges weren't searched for again with spin–orbit coupling, so its gap with that may be too wide."]}, "run_times": {"this_property": ["Our DFT code, r²SCAN+rVV10 single point with electric field gradients (8 atoms, 135 k-points): 33 s on 4 vCPUs (Intel Xeon).", "Our DFT code, r²SCAN+rVV10 single point (8 atoms, 135 k-points): 44 s on 4 vCPUs (Intel Xeon).", "Together these used 5.1 vCPU-minutes."]}}